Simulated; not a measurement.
{"formula": "NiSnTeO6", "space_group": "P-31c", "property": "altermagnetism and spin splitting", "method": {"name": "r²SCAN+U (U = 2.4 eV on Ni)", "program": "dft", "known_error": "Its classing of a given order agreed with a second analysis for all 137 antiferromagnets in our tests, so it is as sure as the calculated order and structure."}, "notes": ["These values belong to the calculated collinear order, which may well not be the real one, and another order would have others.", "The values leave out spin–orbit coupling.", "The remaining notes are on the crystal's structure and ground state.", "In our tests on oxides of divalent Mn or Ni, the gap in r²SCAN with a U was mostly too narrow, by up to 1.8 eV.", "r²SCAN+U can choose the wrong magnetic order, or give one to a crystal that really has none."], "structure": {"cell": {"a": 5.073, "c": 8.894}, "sites": [["Ni", "2c", "1/3", "2/3", 0.25], ["Sn", "2b", 0, 0, 0], ["Te", "2d", "2/3", "1/3", 0.25], ["O", "12i", 0.0173, 0.3512, 0.6296]], "relaxed_in": "r²SCAN+U (U = 2.4 eV on Ni)", "starting_structure": "a calculated one from the Alexandria database"}, "values": {"is_altermagnet": false, "largest_spin_moment_within_a_sphere_μB": 1.69}, "ground_state": {"method": "r²SCAN+U", "program": "dft", "energy_above_hull_meV_per_atom": 40, "magnetic_order": "antiferromagnetic"}, "notes_on_the_results": {"notes": ["In the calculated order, spins are parallel out to 5.07 Å, and opposed in all of the Ni–Ni pairs at 5.32 Å and in all at 7.35 Å. The real crystal's pattern can be another.", "It isn't an altermagnet, since an inversion takes one spin's atoms to the other's, which makes the two spins' bands the same at every k-point. None of the orders that were searched is one.", "The remaining notes are on the crystal's structure and ground state.", "The crystal lies 40 meV per atom above another structure of this formula, one built by analogy with a form of NiPtTeO₆, in space group P4_2nm."]}}